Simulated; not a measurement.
{"formula": "ScPaTe4", "space_group": "C2/m", "property": "effective masses", "method": {"name": "r²SCAN+rVV10 without spin–orbit coupling or phonons, as the bare bands' conductivity masses, averaged over each edge's carriers at 300 K", "program": "The DFT code and BoltzTraP2 26.3.1"}, "notes": ["The layers lie in the bc plane.", "A carrier's mass is the harmonic mean over directions.", "The distance to the next band is the least at one k-point, among the states within 0.1 eV of the edge.", "Values are capped at 50 mₑ. A heavier mass is only rough, and the interpolation's noise can make it far too light.", "In reality an actinide's 5f bands are much changed by spin–orbit coupling and by correlation, which are left out, so the figures for any edge that is made of them are only a rough guide.", "Coordinates of k are in the reciprocal axes of the conventional cell.", "The remaining notes are on the crystal's structure and ground state.", "Few compounds of Pa have been made, so a missing competing phase is likelier than usual.", "Without spin–orbit coupling, a narrow gap in r²SCAN+rVV10 of a compound of Sb, Te, Hg or Tl can be too wide as well as too narrow.", "With spin–orbit coupling a gap in r²SCAN+rVV10 is usually too narrow, so it needn't be nearer the real one than the gap without."], "caution": "Some of these results are doubtful; see the notes after them.", "structure": {"cell": {"a": 15.273, "b": 4.25, "c": 7.178, "beta": 117.86}, "sites": [["Sc", "2a", 0, 0, 0], ["Pa", "2d", 0, 0.5, 0.5], ["Te", "4i", 0.13, 0, 0.458], ["Te", "4i", 0.375, 0, 0.037]], "relaxed_in": "r²SCAN+rVV10", "starting_structure": "a calculated one from the Alexandria database"}, "values": {"electron_mass_mₑ": 10, "electron_masses_by_direction_mₑ": {"along b": 4.4, "at 4° from c": 18, "at 4° from the normal to the bc plane": "over 50"}, "electron_mass_within_layers_mₑ": 7.0, "electron_density_of_states_mass_mₑ": 14, "effective_density_of_conduction_states_at_300_K_per_cm3": 1.4e+21, "conduction_bottom_at": "zone-boundary point k = (1, 0, −0.5)", "distance_to_the_next_conduction_band_eV": 0.03, "hole_mass_mₑ": 0.7, "hole_masses_by_direction_mₑ": {"at 17° from a": 0.38, "along b": 0.69, "at 17° from the normal to the ab plane": 5.3}, "hole_mass_within_layers_mₑ": 0.7, "hole_density_of_states_mass_mₑ": 1.2, "effective_density_of_valence_states_at_300_K_per_cm3": 3.3e+19, "valence_top_at": "zone-boundary point k = (0, 0, 0.5)", "distance_to_the_next_valence_band_eV": 0.31}, "ground_state": {"method": "r²SCAN+rVV10", "program": "dft", "energy_above_hull_meV_per_atom": 27, "magnetic_order": "none"}, "notes_on_the_results": {"notes": ["Electrons, whose edge lies at the zone-boundary point k = (1, 0, −0.5): 4.37 mₑ along b, 18.2 at 4° from c and 93 at 4° from the normal to the bc plane, with a harmonic mean of 10.2. Within the layers the mass runs from 4.37 mₑ along b to 18.3 along c, with a harmonic mean of 7.05. Their density-of-states mass, with all bands and valleys, is 14.4 mₑ. At the edge's own wavevector, the next band lies 0.23 eV higher. Among the states within 0.1 eV of the edge, that vertical distance falls to about 0.03 eV.", "HSE06 puts the conduction bottom near k = (1, 0.4, 0), so the electrons' masses may differ from these."], "on_the_method": {"known_error": "We have no test on bands as narrow as its electrons', whose masses depend strongly on the functional, and whose real carriers often hop as small polarons."}}, "run_times": {"this_property": ["r²SCAN+rVV10 single point with band energies, 2 runs (6 atoms, 120 k-points): 11 s (bands at 72 k-points) and 13 s (bands at 46 k-points) on 4 vCPUs.", "r²SCAN+rVV10 single point with band energies, 4 runs (6 atoms, 120 k-points): from 6 s (bands at 258 k-points) to 12 s (bands at 284 k-points) on 16 vCPUs, summing to 37 s.", "BoltzTraP2, band interpolation and Boltzmann transport (6 atoms, 9 bands, 624 irreducible k-points): 32 s on 4 vCPUs (AMD EPYC).", "Together these used 14 vCPU-minutes."]}}